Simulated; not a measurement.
{"formula": "Nb2CoAl3", "space_group": "P6_3/mmc", "property": "electric field gradients and quadrupole couplings", "method": {"name": "r²SCAN", "program": "dft", "known_error": "In our tests on 74 crystals, none a known magnet or with a U, 83 quadrupole couplings lay typically 10% from the measured ones, but small ones can be far off, and in four salts with nearly degenerate d orbitals Fe's Mössbauer splittings were mostly 1.6 to 3 times too large."}, "notes": ["The gradients are for atoms at rest. Vzz is the tensor's principal value of largest size. A coupling is the size of eQVzz/h, for the isotope's tabulated quadrupole moment Q (Stone, IAEA, INDC(NDS)-0833, 2021).", "The gradients are those of the magnetic state, whose order, uneven filling of the orbitals or slight distortion can give a site a gradient or an asymmetry that the structure's symmetry forbids. Where it makes a site's atoms differ, the largest is given. An NQR line leaves out the hyperfine field of that order, which would split it.", "The remaining notes are on the crystal's structure and ground state.", "r²SCAN can give a metal moments that are too large, or that the real one lacks, and can choose the wrong order."], "caution": "Some of these results are doubtful; see the notes after them.", "structure": {"cell": {"a": 5.117, "c": 7.821}, "sites": [["Nb", "4f", "1/3", "2/3", 0.0695], ["Co", "2a", 0, 0, 0], ["Al", "6h", 0.833, 0.666, 0.25]], "relaxed_in": "r²SCAN", "starting_structure": "a calculated one from the Open Quantum Materials Database"}, "values": {"sites": {"Nb": {"Vzz_1e21_V_per_m2": -0.63, "asymmetry": 0.0, "isotope": "93Nb", "quadrupole_coupling_size_MHz": 4.85, "highest_NQR_line_MHz": 0.808}, "Co": {"Vzz_1e21_V_per_m2": -3.12, "asymmetry": 0.0, "isotope": "59Co", "quadrupole_coupling_size_MHz": 31.7, "highest_NQR_line_MHz": 6.79}, "Al": {"Vzz_1e21_V_per_m2": -1.15, "asymmetry": 0.24, "Vzz_axis": "along c", "isotope": "27Al", "quadrupole_coupling_size_MHz": 4.06, "highest_NQR_line_MHz": 1.2}}}, "ground_state": {"method": "r²SCAN", "program": "dft", "energy_above_hull_meV_per_atom": 0, "magnetic_order": "antiferromagnetic", "kind_of_order_is_decided_in_this_method": false}, "notes_on_the_results": {"notes": ["By Löwdin's projections, Al's p orbital along the axis of Vzz holds 0.91 electrons, and the two across it 0.76 each on average. These counts move charge from anions to cations, so they compare only between sites with like neighbours, and to about 0.03 electron. In our tests an imbalance of under 0.2 electron followed the gradient poorly.", "At Nb and Co, a coarser mesh of k-points may change the gradient by up to a quarter, or by 0.04 × 10²¹ V/m² where it is small.", "The remaining notes are on the crystal's structure and ground state.", "The magnetic order is undecided, since the lowest states are too close to rank with confidence."]}, "run_times": {"this_property": ["r²SCAN single point with electric field gradients, 2 runs (12 atoms, spin-polarised): 38 s (700 k-points) and 42 s (1,176 k-points) on 16 vCPUs (AMD EPYC).", "r²SCAN single point (12 atoms, 700 k-points, spin-polarised): 41 s on 16 vCPUs (AMD EPYC).", "Together these used 32 vCPU-minutes."]}}